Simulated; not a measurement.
{"formula": "Cu3SnF8", "space_group": "C222", "property": "magnetic moments under pressure", "method": {"name": "r²SCAN, from cells of slightly less and more volume with the shape and atoms relaxed, at 0 K", "program": "dft", "known_error": "In our tests of r²SCAN on three strongly magnetic metals, the net moment's fall with pressure was within 12% of the measured one in two of them, but three times too small in YFe₂, and in 29 crystals whose d ln m/d ln V was 1 or more, another meta-GGA found no magnetic order in half, and typically differed by a factor of two in the rest."}, "notes": ["The values leave out spin–orbit coupling.", "The remaining notes are on the crystal's structure and ground state.", "Without a U, r²SCAN can turn an insulating oxide or halide with moments into a metal.", "r²SCAN can give a metal moments that are too large, or that the real one lacks, and can choose the wrong order."], "caution": "Some of these results are doubtful; see the notes after them.", "values": {"log_moment_slope_with_log_volume": -0.11, "hydrostatic_bulk_modulus_GPa": 37.7}, "structure": {"cell": {"a": 5.421, "b": 9.894, "c": 6.408}, "sites": [["Cu", "2a", 0, 0, 0], ["Cu", "4k", 0.25, 0.25, 0.7779], ["Sn", "2d", 0, 0, 0.5], ["F", "4g", 0, 0.1959, 0], ["F", "4h", 0, 0.2025, 0.5], ["F", "8l", 0.2506, 0.4827, 0.7221]], "relaxed_in": "r²SCAN", "starting_structure": "a calculated one from the Alexandria database"}, "ground_state": {"method": "r²SCAN", "program": "dft", "energy_above_hull_meV_per_atom": 154, "magnetic_order": "ferromagnetic", "kind_of_order_is_decided_in_this_method": false}, "notes_on_the_results": {"notes": ["With 2% less and more volume (steps of 0.02 in ln V), and the shape and atoms relaxed, in the same magnetic order, the pressure changes by +0.79 and −0.71 GPa, which is a bulk modulus of 37.7 GPa. Each 1% of volume changes a by 0.44%, b by 0.40% and c by 0.15%.", "The integral of the spin density's size, which is 0.09 μB per atom, changes by +0.21% when squeezed and by −0.22% when stretched, so d ln m/d ln V is −0.11. The net moment doesn't change.", "Its elastic constants didn't settle whether the structure is mechanically stable, and these results are for it with its symmetry kept.", "The remaining notes are on the crystal's structure and ground state.", "The magnetic order is undecided, since the lowest states are too close to rank with confidence."]}, "run_times": {"this_property": ["r²SCAN relaxation in a fixed cell, 8 runs (12 atoms, 576 k-points, spin-polarised): from 32 s (1 step) to 1.9 min (5 steps) on 16 vCPUs, summing to 8.7 min."]}}